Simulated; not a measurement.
{"material": "amorphous Al₁O₁.₀₉N₀.₂₇ on GaN", "family": "amorphous insulators on GaN and silicon carbide", "design": {"channel": "GaN", "host": "Al", "guest": null, "share": 0.5, "nitrogen": 0.2}, "what": "band alignment of amorphous Al₁O₁.₀₉N₀.₂₇ on GaN(0001)", "method": "The line-up is the mean of 10 stacks in r²SCAN, and the insulator's edges are the median of 6 vibrating cells in dielectric-dependent PBE0. All were quenched with the learned potential PET-MAD. The channel's edges are HSE06's, with spin–orbit coupling. The code is our DFT code, but for the channel's lattice and spin–orbit shift and the permittivity, which are VASP's. The interfaces are abrupt, with no interlayer. A stack has a gap if r²SCAN gives it over 0.3 eV at its one k-point. The others are averaged in, and the barriers are unsound if they are the majority. VASP is version 6.6.1, in our patched build r9 for the channel, and our patched build r10 for the permittivity. Stacks and cells of the glass are tested by their structures, with limits of our own, and those that fail are left out of the means. A stack fails if no chain of bonds leads through its insulator, if it holds a molecule of N₂, or if it partly crystallised. A cell of the glass fails for either of the last two reasons, and also counts as partly crystallised if neighbouring cations' bond-order vectors q₆ overlap by over 0.5 on average. One with a bond between two anions is also run in r²SCAN on 2×2×2 k-points, and fails unless it has a gap of at least 0.5 eV there. Any that fail several tests are counted under only one. The method's own check against measurements was made without these tests. PET-MAD gives forces in two ways, as the gradient of its energy and by a quicker direct prediction, which needn't agree with it. The glass alone was quenched with the gradient. The stacks, and the glasses in the method's own check against measurements, were quenched with the direct forces. On average, the middles of the stacks' films are 103% as dense as the glass. The optical permittivity is from r²SCAN in VASP.", "check_against_measurements": {"summary": "Barriers for holes were compared with 18 photoemission values from three groups, mostly of simple oxides on GaN. A change of insulator within one group's values was 0.63 eV off, against 1.03 eV for predicting no change, but among the metal oxides alone it was hardly better than predicting no change. Barriers for electrons failed the same check (1.6 eV off, no better than no change), and oxynitrides, the interface's own dipole and the other properties are unchecked.", "properties": {"barrier for holes": {"bar": "missed, with an error in a change of 0.63 eV, where 0.5 was allowed and predicting no change gives 1.03", "least_change_taken_as_resolved": "0.65 eV"}}, "failed": {"barrier for electrons": "an error in a change of 1.63 eV, against a bar of 0.50 and 1.60 for predicting no change"}}, "known_limit": "Against 12 measured cases on GaN and SiC, ten of this method's conduction edges were within about 0.8 eV, as often high as low. MgO's was about 3 eV too low, and that of an oxide of Al and Ti 1.5 eV too high. So a change in the barrier for electrons between insulators was no better than predicting none.", "caveats": ["By our own rule, a cell is partly crystallised if its cations' strongest Bragg peak is over half a perfect crystal's. Glassy ones have 0.15 to 0.4 of it, and some lie between.", "The hybrid's gaps of these glasses can miss those of real films by about 2 eV either way. Silica's is 9.9 eV against a measured 8.9 (Afanas'ev and Stesmans, 2000), and MgO's barriers on GaN are 2.3 eV for holes and 0.1 for electrons, against a measured 1.2 and 2.8 (Supardan and colleagues, 2019)."], "against_photoemission": "This very pair wasn't compared. In the check's Al₂O₃ on GaN, the insulator's conduction edge over the channel's valence edge is 0.13 eV above the median of 3 series of measurements (whose values span 0.8 eV), and the barrier for holes is within 0.1 eV of the median of 2 series of measurements (whose values span 0.8 eV). Nitrogen moves the valence edge, and this design may miss by another amount.", "percent_of_stacks_with_a_gap": 90.0, "channel_gap_ev": 3.154, "values": {"electron_barrier_ev": 2.187, "hole_barrier_ev": 0.536, "insulator_gap_ev": 5.877, "density_g_cm3": 2.942, "optical_permittivity": 2.98}, "standard_errors_of_sampling": {"electron_barrier_ev": 0.127, "hole_barrier_ev": 0.154, "insulator_gap_ev": 0.108, "density_g_cm3": 0.034, "optical_permittivity": 0.022}, "tests_of_the_structures": {"stacks": {"calculated": 10, "passed": 10}, "cells_of_the_glass": {"calculated": 6, "passed": 6}}, "definitions": "The barrier for holes is the channel's valence edge less the insulator's, and that for electrons is the insulator's conduction edge less the channel's. By our own rule, the glass's valence edge passes over one filled level for every 20 anions, which in oxides usually puts it 0.2 to 0.7 eV under the highest, and with nitrogen can put it further. Its conduction edge passes over up to as many empty levels that are spread over fewer than ten atoms.", "run_times": ["r²SCAN and HSE06 on the channel's crystal in our DFT code (4 atoms): 11 s on 16 vCPUs (Intel Xeon).", "melt and quench of the insulator on the channel with PET-MAD, 10 runs (311 atoms): 803 to 2,347 s each on 16 vCPUs (AMD EPYC, Intel Xeon).", "r²SCAN relaxation of the stack in our DFT code, 10 runs (401 atoms): 290 to 857 s each on 16 vCPUs (AMD EPYC, Intel Xeon).", "melt, quench and vibrations of the glass with PET-MAD, on its energy's gradient, 6 runs (130 atoms): 3,386 to 4,934 s each on 4 vCPUs (Intel Xeon).", "r²SCAN relaxation of the glass in our DFT code, 6 runs (130 atoms): 61 to 313 s each on 16 vCPUs (AMD EPYC, Intel Xeon).", "levels of the glass in our DFT code, once with HSE06 and twice with dielectric-dependent PBE0, 6 runs (130 atoms): 132 to 241 s each on 16 vCPUs (AMD EPYC)."]}